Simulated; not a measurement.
{"formula": "NiPdTeO6", "space_group": "P4_2nm", "property": "magnetic ground state among collinear orders", "method": {"name": "r²SCAN+U (U = 2.4 eV on Ni)", "program": "dft", "known_error": "On oxides and halides with a U in our tests, it told rightly whether a magnet has a net moment or is an antiferromagnet in 158 of 184, missed measured ordered moments by 0.3 μB on average, and gave an order to 10 of 11 that really have none. Its competing phases and elements may have used any of our builds. Put on one zero, their energies agreed within 0.13 meV per atom in nine of ten, but about one magnetic run in fifty ended in another state."}, "notes": ["The moments are spins alone, and a site's is that within a sphere whose radius is about 0.4 of its atom's shortest bond.", "The values with spin–orbit coupling rest on a further run, with no atom moved and the spins started along c. All the others leave it out.", "In our tests on oxides of divalent Mn or Ni, the gap in r²SCAN with a U was mostly too narrow, by up to 1.8 eV."], "caution": "Some of these results are doubtful; see the notes after them.", "values": {"magnetic_order": "antiferromagnetic", "kind_of_order_is_decided_in_this_method": true, "net_moment_μB_per_formula_unit": 0.0, "site_moments_μB": {"Ni": [1.65, -1.65]}, "with_spin_orbit": {"sizes_of_spin_moments_μB": {"Ni": 1.65}}, "without_it_on_the_same_k_points": {"sizes_of_spin_moments_μB": {"Ni": 1.65}}, "list_of_orders": [{"order": "the ground state's order (spins opposed in half of the Ni–Ni pairs at 4.58 Å and half at 5.63 Å)", "energy_meV_per_magnetic_atom": -14.0}, {"order": "spins opposed in all of the Ni–Ni pairs at 4.58 Å and half at 5.63 Å", "energy_meV_per_magnetic_atom": -13.8}, {"order": "spins opposed in none of the Ni–Ni pairs at 4.58 Å and all at 5.63 Å", "energy_meV_per_magnetic_atom": -12.3}, {"order": "spins opposed in none of the Ni–Ni pairs at 4.58 Å and half at 5.63 Å", "energy_meV_per_magnetic_atom": -6.3}, {"order": "parallel spins", "energy_meV_per_magnetic_atom": 0}]}, "structure": {"cell": {"a": 4.581, "c": 9.201}, "sites": [["Ni", "2a", 0, 0, 0], ["Pd", "2a", 0, 0, 0.3327], ["Te", "2a", 0, 0, 0.6679], ["O", "4c", 0.1903, 0.1903, 0.5042], ["O", "4c", 0.1926, 0.1926, 0.829], ["O", "4c", 0.1997, 0.1997, 0.1664]], "relaxed_in": "r²SCAN+U (U = 2.4 eV on Ni)", "starting_structure": "a calculated one from the Alexandria database"}, "ground_state": {"method": "r²SCAN+U", "program": "dft", "energy_above_hull_meV_per_atom": 0}, "notes_on_the_results": {"notes": ["By their coarse meshes of k-points, the list's energies can be several meV off.", "Spins are opposed in half of the Ni–Ni pairs at 4.58 Å and in half at 5.63 Å. The spins form (100) layers 2.3 Å apart, two up and two down.", "This is the lowest state found from eight collinear starts. The list's distances and energies, per Ni, are from rougher runs with fewer k-points, on the structure relaxed from parallel spins. With the full k-points, and relaxed only where that promised a gain, this state lies 14.0 meV per Ni below parallel spins. Relaxing this order promised next to no gain, so its structure is the one to which the parallel start relaxed. The list leaves out the state without moments, which lies at +1717."]}}